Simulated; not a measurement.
{"formula": "Sc6PdIn2", "space_group": "P-62m", "property": "Bader charges", "method": {"name": "r²SCAN, with Bader's analysis of the density", "program": "our DFT code", "known_error": "In our tests on over 100 crystals, our DFT code's and VASP's mean charges of an element differed by 0.01 e in the median, and by about 0.3 e at most, in perchlorates, where our DFT code's match a calculation with all the electrons."}, "notes": ["A Bader charge is not an oxidation state: in a salt it's usually smaller, and in an alloy it also counts how the atoms share the space.", "Our own script averages the atoms' charges, and gives any maximum of the density on a bond between two like atoms of a non-metal or metalloid to those atoms.", "Electrons between the atoms, as in an electride, count as an atom's unless the density has a maximum there.", "The remaining notes are on the crystal's structure and ground state.", "r²SCAN can give a metal moments that are too large, or that the real one lacks, and can choose the wrong order."], "values": {"mean_charges_e": {"Sc": 1.29, "Pd": -3.13, "In": -2.3}, "mean_basin_volumes_Å3": {"Sc": 14.7, "Pd": 37.2, "In": 39.9}}, "structure": {"cell": {"a": 8.201, "c": 3.52}, "sites": [["Sc", "3f", 0.3934, 0, 0], ["Sc", "3g", 0.7492, 0, 0.5], ["Pd", "1a", 0, 0, 0], ["In", "2d", "1/3", "2/3", 0.5]], "relaxed_in": "r²SCAN", "starting_structure": "a calculated one from the Alexandria database"}, "ground_state": {"method": "r²SCAN", "program": "our DFT code", "energy_above_hull_meV_per_atom": 20, "magnetic_order": "ferromagnetic"}, "run_times": {"this_property": ["Our DFT code, r²SCAN single point with Bader charges (9 atoms, 504 k-points, spin-polarised): 2.0 min on 4 vCPUs (AMD EPYC)."]}}